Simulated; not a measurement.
{"formula": "AuSb2", "space_group": "Pa-3", "property": "optical response and colour of a metal", "method": {"name": "r²SCAN", "program": "dft", "known_error": "In our tests on 21 metals, its reflectance near 633 nm missed the measured one by 4 percentage points in the median, but by 19 to 28 in copper, TiN and AuAl₂, and in an earlier test by 38 in VN."}, "notes": ["The spectrum is that of independent particles, without local fields or spin–orbit coupling. The free electrons' damping isn't calculated, but taken as 0.1 eV. The transitions between bands are smeared by 0.1 eV, and their lifetimes, which would smooth peaks and dips, are left out.", "A reflectance is a flat surface's at normal incidence, and the colour is that of its mirror reflection in daylight. They and ε are means over polarisations. The film is free-standing and has that mean ε, and the sunlight is AM1.5G. The sphere is far smaller than the wavelength, and a value for a range is a mean over photon energy.", "r²SCAN puts the filled d bands of Au too high, so any transitions from them begin too low, in a true metal by some tenths of an eV.", "The lowest plasmon is taken as the first energy at which ε₁ rises through zero with an ε₂ under 2, or under 5 if that zero is sharp. The strongest peak of energy loss can lie far higher. Over 8 eV ε₁ often grazes zero, so the plasmon can be many eV wide, and another zero could have counted. Its energy hasn't been tested against measurement."], "values": {"unscreened_plasma_energy_of_free_electrons_eV": 4.87, "lowest_plasmon_eV": 15.27, "interband_onset_eV": null, "reflectance_percent": {"450 nm": 65, "550 nm": 62, "633 nm": 63, "650 nm": 63}, "permittivity_at_633_nm": {"ε1": -3.6, "ε2": 33}, "interband_ε2": {"0.5 eV": 59, "0.75 eV": 34, "1 eV": 23, "1.25 eV": 32, "1.5 eV": 39, "2 eV": 32, "3 eV": 19, "5 eV": 5.2}, "plasmonic_quality_−ε1/ε2_at_633_nm": 0.11, "colour_CIELAB": {"L*": 83, "a*": 1, "b*": -2, "C*": 2}, "sunlight_absorbed_by_an_opaque_piece_percent": 36, "daylight_through_a_10_nm_film_percent": 14, "absorption_of_a_small_sphere_in_water_um2_per_um3": {"400 to 700 nm": 9.7, "700 to 1350 nm": 3.9}, "mean_interband_ε2_from_800_to_2500_nm": 35}, "structure": {"cell": {"a": 6.734}, "sites": [["Au", "4a", 0, 0, 0], ["Sb", "8c", 0.3764, 0.3764, 0.3764]], "relaxed_in": "r²SCAN", "starting_structure": "a measured one from the Crystallography Open Database"}, "ground_state": {"method": "r²SCAN", "program": "dft", "energy_above_hull_meV_per_atom": 0, "magnetic_order": "none"}, "notes_on_the_results": {"notes": ["The mean ε₁ first rises through zero at 1.00 eV, but with an ε₂ of 25 that is too damped to count as a plasmon. The lowest zero that is sharp, or has little loss, is the plasmon at 15.27 eV.", "Up to 8 eV, the mean ε₂ of the transitions between bands has a local peak of 41 at 1.4 eV. It is already over 1 at 0.3 eV, the lowest energy that is looked at, so no onset is given. A clear window, in which it stays under 1 just above the plasmon, is looked for only where the plasmon lies under 5 eV.", "The absorption of a small sphere of it in water has no strong, clear peak between 0.5 and 5 eV, but rises to 101 μm² per μm³ by 5 eV. The sphere's plasmon needs ε₁ near −3.5 and a small ε₂."]}, "run_times": {"this_property": ["r²SCAN single point with independent-particle optics (12 atoms, 250 k-points, 85 empty bands): 24 min on 4 vCPUs (AMD EPYC)."]}}